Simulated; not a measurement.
{"formula": "Sr2Si2Se5", "space_group": "P2_1/c", "property": "point defect", "of": {"defect": "Br on Se's site", "site": ["Se", "4e", 0.3311, 0.5086, 0.2872]}, "method": {"name": "DD-RSH-CAM supercell at one k-point, with the atoms held where r²SCAN+rVV10 left them after a search in PBEsol, and corrected for its size", "program": "VASP 6.6.1, with our DFT code for the band gap and the permittivities, and pydefect 0.10.1 for the correction", "known_error": "Seventeen donors' levels were 0.19 eV from measured ones on average, but the six deeper than 0.1 eV were 0.4 off and the worst 1.7."}, "notes": ["Charges from +1 to −1 were calculated, in a supercell of 72 atoms whose images lie 12.0 Å apart. There, at one mean-value k-point, away from Γ, VASP relaxed twelve defect structures with PBEsol, and then, with r²SCAN+rVV10, the best at each charge that the defect held. A relaxation stops, often at its first step in the second functional, once it is predicted to gain under 4 meV more in the first or 8 meV in the second, and that gain is counted. One that runs out of steps may have up to 50 meV left. The size correction (after Kumagai and Oba) uses a static permittivity of 10.3 to 12.6 by axis. Of three sites it is on the one that is lowest at a charge of +1, by 0.63 and 0.83 eV in PBEsol. Its other charges were started only there, and on another site its levels may differ. Of the five sites that Se has, only three were calculated.", "VASP then ran DD-RSH-CAM on four of the defect's structures and on the perfect cell, with the atoms held. Those are the states that were stable in r²SCAN or might become so, and the hybrid hasn't tested any other charge. The valence-band top is the perfect cell's highest level, moved by r²SCAN's step from its k-point to the true top, and the gap of 3.3 eV is DD-RSH-CAM's by our DFT code. DD-RSH-CAM's share of exact exchange falls from 100% at short range to 16% at long range, which is the inverse of the crystal's electronic permittivity, and is half way between at 0.4 Å.", "Only the nearest neighbours are listed, so longer bonds may be left out.", "The remaining notes are on the crystal's structure and ground state.", "The gap in r²SCAN+rVV10 is typically 20 to 30% too narrow, by our tests."], "caution": "Some of these results are doubtful; see the notes after them.", "structure": {"cell": {"a": 8.367, "b": 12.18, "c": 12.033, "beta": 130.97}, "sites": [["Sr", "4e", 0.0165, 0.1614, 0.4681], ["Sr", "4e", 0.4546, 0.6987, 0.521], ["Si", "4e", 0.161, 0.0507, 0.1583], ["Si", "4e", 0.49, 0.0174, 0.6911], ["Se", "4e", 0.0735, 0.2001, 0.2193], ["Se", "4e", 0.0937, 0.0845, 0.9386], ["Se", "4e", 0.2602, 0.5557, 0.9646], ["Se", "4e", 0.3311, 0.5086, 0.2872], ["Se", "4e", 0.4732, 0.7055, 0.7935]], "relaxed_in": "r²SCAN+rVV10", "starting_structure": "a guess, made by putting other elements into another crystal's structure, and relaxing or resizing it with learned potentials"}, "values": {"host_band_gap_eV": 3.26, "stable_charges": [1, -1], "further_charges_may_be_stable": true, "transition_levels": [{"charges": "+1/-1", "above_valence_band_eV": 2.79, "below_conduction_band_eV": 0.47}]}, "ground_state": {"method": "r²SCAN+rVV10", "program": "our DFT code", "energy_above_hull_meV_per_atom": 0, "magnetic_order": "none"}, "notes_on_the_results": {"notes": ["As the Fermi level rises through the gap, the defect's charge goes from +1 to −1. (+1/−1) lies 2.79 eV above the valence-band top and 0.47 eV below the conduction-band bottom. It takes more than one electron at once, but there the charge 0 lies 0.08 eV higher, so near that a negative U isn't shown.", "Counting from the valence-band top, the study from r²SCAN+rVV10's energies, in HSE06's gap of 2.8 eV, has (+1/0) at 2.32 eV; (0/−1) unsettled at 2.55 eV. That puts (+1/0) 0.53 eV below HSE06's conduction-band bottom. That study's energy at a charge of 0 isn't plain r²SCAN's, whose self-interaction tends to spread a carrier. The trapped electron's energy is taken from its orbital, as calculated in the same structure without that carrier. Not all of that study's levels are settled.", "At a charge of +1, it has 4 Sr at 3.06 to 3.73 Å, 1 Si at 3.50 Å and 5 Se at 3.57 to 3.73 Å, where Se had 1 Si at 2.28 Å, 4 Sr at 3.08 to 3.56 Å and 5 Se at 3.54 to 3.75 Å, and one Si atom has moved 1.1 Å away from the defect's site. At a charge of −1, it has 1 Si at 3.02 Å, 4 Sr at 3.05 to 3.61 Å and 3 Se at 3.32 to 3.65 Å, where Se had 1 Si at 2.28 Å and 4 Sr at 3.08 to 3.56 Å, and lies 0.7 Å off the site.", "With self-interaction taken out, the study in r²SCAN traps an electron 0.53 eV from the conduction-band bottom, at a charge of 0. Methods can differ by half an eV or more on such a carrier, even on one structure."]}, "run_times": {"this_property": ["Our DFT code, r²SCAN DFPT permittivity and Born charges with their ground state (36 atoms, 24 k-points, further k-points of its own for the field's response): 3.1 min on 16 vCPUs (Intel Xeon).", "Our DFT code, RPA@r²SCAN dielectric matrix at one q-point with its ground state (36 atoms, 1 k-point, 3,862 empty bands, 100 eV screening cutoff): 6.3 min on 16 vCPUs (Intel Xeon).", "Our DFT code, DD-RSH-CAM single point (36 atoms, 8 k-points): 5.1 min on 32 vCPUs (Intel Xeon).", "Our DFT code, DD-RSH-CAM's screened stand-in single point with band energies (36 atoms, 8 k-points, bands at 6 k-points): 10 min on 32 vCPUs (Intel Xeon).", "Our DFT code, r²SCAN single point (36 atoms, 12 k-points): 27 s on 4 vCPUs (AMD EPYC).", "Our DFT code, r²SCAN single point (36 atoms, 54 k-points): 24 s on 16 vCPUs (AMD EPYC).", "Our DFT code, r²SCAN single point with band energies, 4 runs (36 atoms): from 17 s (12 k-points, bands at 15 k-points) to 50 s (12 k-points, bands at 55 k-points) on 16 vCPUs, summing to 2.3 min.", "Our DFT code, HSE06 single point with band energies (36 atoms, 8 k-points, bands at 6 k-points): 12 min on 32 vCPUs (Intel Xeon).", "Our DFT code, r²SCAN DFPT Γ-point phonons, permittivity and Born charges with their ground state (36 atoms, 24 k-points, further k-points of its own for the field's response): 7.5 min on 16 vCPUs (Intel Xeon).", "pydefect, finite-size charge corrections, 28 runs: 2 to 3 s each on 4 vCPUs, summing to 64 s.", "Its runs, timed or not, include those on the perfect crystal, and the semilocal search for the defect's structures."]}}